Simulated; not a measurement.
{"step": "Al(CH2CHCH2)Cl2* → AlCl2* + CH2CHCH2*", "face": "RhAl(110)", "about": "Part of a network of reactions for the thermal atomic layer deposition of RhAl on itself. The slab was cut from the crystal at rev-vdW-DF2's lattice (a = 2.990 Å), and is 6.4 Å thick, with its lowest 50% of atoms held and Al and Rh outermost. In rev-vdW-DF2 it had the lowest surface energy of 8 endings of 5 low-index faces that aren't polar, each in its smallest cell, at chemical potentials midway between those of the film's equilibria with its two neighbouring solids. In rev-vdW-DF2's tests of this slab with Cl, CO and an adatom, a finer k-mesh than the energies' moved an energy of adsorption by up to 0.04 eV (2.3%), a wider cell (where the site was the same) by 0.009 eV (0.5%), and more held layers by 0.06 eV (3.7%), where the percentages are of those energies' mean size.", "method": "Plane-wave PAW DFT in our DFT code. rev-vdW-DF2 made the structures and vibrations, from starts that learned potentials proposed, and r²SCAN+rVV10, optB88-vdW and RPBE are single points on those structures. optB88-vdW is close kin to rev-vdW-DF2, so their agreement shows little, and RPBE has no dispersion, so it binds large fragments too weakly. A star marks what is adsorbed. Each fragment is alone in its cell on a clean face, where a film that grows is crowded and rough. Energies are electronic, with no zero-point energy unless they say so. The slab is Al32Rh32, with its lowest 32 atoms held, in a cell of 1.01 nm² by 22.5 Å, with a dipole correction. Its k-mesh is 2×2 shifted for structures and 3×3 for energies, which are extrapolated from a Gaussian smearing of 0.2 eV. Each energy had a search for lower electronic states. rev-vdW-DF2's also tested for a magnet, and the other methods have spin only where it found one. Wavenumbers are with the slab held still, so by the reduced mass the stretch of a bond to one of its atoms is too low, by up to about half where that atom is much the lighter. Reactants and products are each at their lowest found, and apart, from runs that aren't among those timed here. Free molecules and solids were relaxed in rev-vdW-DF2 too, in cells and meshes of their own, and each method has one cutoff for them and the slab. Atoms count as bonded within 1.22 times the sum of their covalent radii plus 0.1 Å, and hollows of different stacking aren't told apart.", "search": "The learned potential PET-MAD began 32 scans, and refined the lowest, which it also tried at 24 other places. Another learned potential climbed from 32 copies of the lowest tops. DFT tried 3 of the lowest paths, and a lower one may exist. Moves between sites and conformers are taken to be faster than the step. One calculator jumped between all these structures, which is the likely cause of any warning on its trajectory's energy.", "known_errors": ["Against 15 barriers of small molecules on Ru, Rh, Ir and NiAl, derived from measurements (three are those of functionals that match molecular beams, one of them RPBE), the mean absolute error was 0.41 eV (46% of the mean size) in rev-vdW-DF2, 0.50 (55%) in r²SCAN+rVV10, 0.35 (39%) in optB88-vdW and 0.16 (18%) in RPBE. On average rev-vdW-DF2 put the 7 from the gas 0.56 eV (77%) too low, the 5 splittings on the surface 0.29 eV (31%) too low and the 3 recombinations 0.28 eV (22%) too high. In rev-vdW-DF2, 29 differences between them of over 0.2 eV (0.87 on average) were 58% off, and 86% had the right sign. So rev-vdW-DF2 missed our pass mark (0.2 eV and 25%, with differences under 50% off and 85% right in sign). RPBE met it. Trends between faces are barely tested. No measured case had a halogen, a precursor or a large ligand, or was on Mo or a silicide.", "In all 26 whole reactions that were checked against tabulated enthalpies (of metal halides, carbonyls and RuO₄), all four methods put the way from the gaseous precursor to the film too far uphill, by a mean 1.6 to 1.9 eV a molecule (47% to 57% of the mean size). Their spread doesn't show this error, and how it's shared among the steps is unknown.", "A random 162 steps were searched again on PET-MAD alone, about three times as hard and from another seed. In rev-vdW-DF2 its top was over 0.1 eV lower (about 14% of a typical barrier) in 24, and that much higher in 11. Only 10 of the lower ones were converged saddles that lead to the products, and those were at most 0.5 eV lower.", "As a test of the program alone, VASP made r²SCAN+rVV10 single points on the same structures for 1099 steps of smaller fragments without spin. Its barriers differed from our DFT code's by a mean 0.004 eV (0.6% of their mean size), and by at most 0.03."], "outcome": "The top is a saddle that was converged on DFT's forces, with a negative curvature along its mode. DFT relaxations from its two sides gave the structures before and after it. Those could stop at 0.05 eV/Å, so either may be a shelf and no true minimum.", "top_above_the_reactants_eV": {"r²SCAN+rVV10": 0.25, "optB88-vdW": 0.31, "RPBE": 0.36}, "top_above_the_free_molecule_eV": {"r²SCAN+rVV10": -2.61, "optB88-vdW": -2.16, "RPBE": -0.73, "signs": "agree"}, "reaction_energy_eV": {"rev-vdW-DF2": -0.35, "r²SCAN+rVV10": -0.3, "optB88-vdW": -0.31, "RPBE": -0.45, "range": "0.15 eV, 43% of their mean size (0.05 eV without RPBE)", "signs": "agree"}, "rates": {"about": "By transition-state theory, at kT/h over the highest in free energy of the top and the two sides, with no tunnelling, diffusion or count of equivalent paths. Where two fragments meet, a constant is per site, and is to be multiplied by both coverages. The adsorbate's atoms vibrate harmonically on a rigid slab, with imaginary modes and those under 50 cm⁻¹ raised to that, which understates the entropy of what is loosely bound.", "°C": [200, 300, 400], "forward": {"rev-vdW-DF2_zero_point_change_to_the_top_eV": -0.02, "rev-vdW-DF2_prefactor_over_the_top_at_300_°C_per_s": "4.5e+12", "log10_rate_constant_per_s": {"rev-vdW-DF2": [9.8, 10.3, 10.7], "r²SCAN+rVV10": [10.2, 10.6, 10.9], "optB88-vdW": [9.5, 10.1, 10.5], "RPBE": [9.1, 9.7, 10.2], "range": [1.1, 0.9, 0.7], "range_without_RPBE": [0.7, 0.5, 0.4]}}, "backward": {"rev-vdW-DF2_zero_point_change_to_the_top_eV": -0.03, "rev-vdW-DF2_prefactor_over_the_top_at_300_°C_per_s": "1.1e+12", "log10_rate_constant_per_s": {"rev-vdW-DF2": [5.6, 6.7, 7.5], "r²SCAN+rVV10": [6.4, 7.4, 8.1], "optB88-vdW": [5.7, 6.8, 7.6], "RPBE": [3.8, 5.2, 6.2], "range": [2.6, 2.2, 1.9], "range_without_RPBE": [0.8, 0.7, 0.6]}}, "from_the_gas": {"about": "Of an ideal gas that is trapped at every collision, and then either leaves or takes this step, on 15 sites a nm².", "collisions_per_site_and_s_at_10_Pa": [6900.0, 6200.0, 5700.0], "log10_chance_per_collision": {"rev-vdW-DF2": [0.0, 0.0, 0.0], "r²SCAN+rVV10": [0.0, 0.0, 0.0], "optB88-vdW": [0.0, 0.0, 0.0], "RPBE": [0.0, -0.4, -1.1], "range": [0.0, 0.4, 1.1], "range_without_RPBE": [0.0, 0.0, 0.0]}}}, "in_rev-vdW-DF2": {"apart": {"Al(CH2CHCH2)Cl2*": "Al to 1 Al and 1 Rh; C to 1 Rh (×2); Cl to 1 Rh", "AlCl2*": "Al to 2 Al and 2 Rh; Cl to 1 Al", "CH2CHCH2*": "C to 1 Rh (×3)"}, "along_the_path": {"before": {"eV_against_the_top_on_the_structures_mesh": -0.27, "parting_Al1–C7_Å": 2.05, "bonded": "Al to 1 Al and 1 Rh; C to 1 Rh (×2); Cl to 1 Rh"}, "top": {"eV_against_the_top_on_the_structures_mesh": 0.0, "parting_Al1–C7_Å": 2.9, "bonded": "Al to 2 Al and 2 Rh; C to 1 Rh (×2); C to 1 Al; Cl to 1 Rh"}, "after": {"eV_against_the_top_on_the_structures_mesh": -0.49, "parting_Al1–C7_Å": 5.16, "bonded": "Al to 1 Al and 1 Rh; C to 1 Rh (×3); Cl to 1 Rh"}}, "at_the_top": {"bonds_to_the_slab_Å": {"Al1–Rh(s)": [2.36, 3.12], "Al1–Al(s)": [2.92, 3.16], "C2–Rh(s)": [2.25], "C7–Al(s)": [2.11], "Cl11–Rh(s)": [2.65]}, "own_bonds_Å": {"C2–C5": 1.41, "C5–C7": 1.48, "Al1–Cl10": 2.13, "Al1–Cl11": 2.24}, "bader_charge_e": -0.19, "bader_charges_e": {"Al1": 2.04, "C2": -0.14, "C5": -0.09, "C7": -0.57, "Cl10": -0.81, "Cl11": -0.73}, "work_function_eV": {"clean": 5.05, "with_it": 5.11}, "d_band_centre_of_the_bonded_atoms_when_clean_eV": -1.61, "largest_move_of_a_slab_atom_Å": 0.15, "wavenumbers_cm-1": "110i 43 52 76 90 105 146 158 171 218 278 336 383 424 475 514 554 756 891 920 934 952 993 1149 1198 1336 1391 1451 2839 2932 2991 2995 3071", "structure_Å": "Al1 0.00 0.00 2.07; C2 -4.46 2.13 2.10; H3 -5.33 1.56 2.42; H4 -4.50 3.20 2.36; C5 -3.20 1.49 2.07; H6 -3.18 0.43 2.37; C7 -1.90 2.19 2.09; H8 -2.03 3.30 2.14; H9 -1.27 1.93 2.96; Cl10 -0.70 -0.74 3.94; Cl11 1.54 1.55 2.52; Al(s) 2.21 -0.75 -0.05; Al(s) -1.26 1.77 0.12; Rh(s) 1.36 1.76 -0.11; Rh(s) -0.37 -0.67 -0.15; Rh(s) -3.93 1.76 -0.06"}}, "notes": ["No barrier was sought between the gas and its adsorbed state."], "run_times": ["a search for a fragment's poses with the learned potential PET-MAD (75 atoms): 694 s on 16 vCPUs (AMD EPYC).", "a search for a step's saddles with the learned potential PET-MAD (75 atoms): 733 s on 16 vCPUs (Intel Xeon).", "rev-vdW-DF2 search for a saddle and its ends in our DFT code, with the learned potential PET-MAD choosing the steps (75 atoms): 1,733 s on 16 vCPUs (Intel Xeon).", "rev-vdW-DF2 relaxation of a slab in our DFT code (64 atoms): 21 s on 16 vCPUs (AMD EPYC).", "rev-vdW-DF2 single point on a slab in our DFT code, with a search for lower electronic states, 3 runs (64 to 75 atoms): 12 to 143 s each on 16 vCPUs (AMD EPYC).", "r²SCAN+rVV10 single point on a slab in our DFT code, with a search for lower electronic states, 2 runs (64 to 75 atoms): 55 to 85 s each on 16 vCPUs (AMD EPYC).", "optB88-vdW single point on a slab in our DFT code, with a search for lower electronic states, 2 runs (64 to 75 atoms): 19 to 74 s each on 16 vCPUs (AMD EPYC).", "RPBE single point on a slab in our DFT code, with a search for lower electronic states, 2 runs (64 to 75 atoms): 16 to 28 s each on 16 vCPUs (AMD EPYC).", "searches for saddles and their ends with a learned potential, and not DFT (75 atoms): 31 s on one shared H100.", "rev-vdW-DF2 force constants of an adsorbate by finite differences in our DFT code, 2 runs (75 atoms): 321 to 359 s each on 16 vCPUs (AMD EPYC)."]}